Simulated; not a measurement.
{"formula": "Hf2ZrFe3", "space_group": "P4/mmm", "property": "relaxed structure and formation energy", "method": {"name": "r²SCAN", "program": "dft", "known_error": "On magnetic metals in our tests, it missed measured formation enthalpies by 0.08 eV per atom and volumes by 2% on average. Its competing phases and elements may have used any of our builds. Put on one zero, their energies agreed within 0.13 meV per atom in nine of ten, but about one magnetic run in fifty ended in another state."}, "notes": ["A learned potential took the relaxation's first steps, and DFT finished it. No distortion of lower symmetry was looked for, except any that an order of spins or orbitals brings, so the crystal may be unstable against one.", "The values with spin–orbit coupling rest on a further run, with no atom moved and the spins started along c. All the others leave it out.", "The hull is built from a list of measured and predicted phases of these elements, in the same method. Most of those were relaxed by a learned potential and then loosely by DFT, which in a few left the potential's cell as it was.", "In our tests the cohesive energies of 22 transition metals missed by 0.4 eV per atom on average, and a compound carries its elements' errors in proportion.", "The states at the Fermi level are averaged over about 0.1 eV.", "A label such as Fe1 counts that element's sites, in the structure's order.", "The formation energy is relative to hcp Hf, ω-Zr (lower in r²SCAN than its usual form) and ferromagnetic bcc Fe.", "Our list of phases has no other structure of this formula, so none was compared.", "r²SCAN puts the magnetic metals Cr, Fe and Co too low in energy beside many of their compounds, so one that has been made can seem unstable, most of all where that element is among its competing phases. In our tests, the formation energies of CoSb, Co₂P, Zr₂Co, HfCo₂, FeGe, FeSi and Cr₃Si lay about 0.1 to 0.2 eV per atom above measured ones, but those of Pt's alloys with Cr or Fe (CrPt₃, FePt, FePt₃ and Fe₃Pt) lay about as far below.", "r²SCAN can give a metal moments that are too large, or that the real one lacks, and can choose the wrong order."], "values": {"formation_energy_eV_per_atom": -0.094, "energy_above_hull_meV_per_atom": 106, "cohesive_energy_eV_per_atom": 5.5, "band_gap_eV": 0.0, "states_at_fermi_level_per_eV_per_atom": 0.32, "unenhanced_sommerfeld_coefficient_mJ_per_K2_per_mol_of_atoms": 0.75, "density_g_per_cm3": 10.9, "volume_Å3_per_atom": 15.63, "magnetic_order": "antiferromagnetic", "kind_of_order_is_decided_in_this_method": true, "net_moment_μB_per_formula_unit": 0.0, "formation_energy_with_spin_orbit_eV_per_atom": -0.103, "band_gap_with_spin_orbit_eV": 0.0, "states_at_fermi_level_with_spin_orbit_per_eV_per_atom": 0.32, "dimensions_of_bonding": 3, "is_polar": false, "nearest_neighbours_Å": {"Hf–Fe": 2.72, "Zr–Fe": 2.74}, "neighbours": {"Hf": "8 Fe at 2.72 Å, 5 Hf (1 at 3.10 and 4 at 3.16 Å) and 1 Zr at 3.13 Å", "Zr": "8 Fe at 2.74 Å, 2 Hf at 3.13 Å and 4 Zr at 3.16 Å", "Fe1": "8 Hf at 2.72 Å and 6 Fe (2 at 3.11 and 4 at 3.16 Å)", "Fe2": "4 Hf at 2.72 Å, 4 Zr at 2.74 Å and 6 Fe (1 at 3.11 and 5 at 3.16 Å)"}, "lowest_mixture_of_other_formulas": [{"formula": "HfFe2", "space_group": "Fd-3m", "share_of_atoms": 0.75, "formation_energy_eV_per_atom": -0.256, "structure_is_from": "the Materials Project"}, {"formula": "HfZr2", "space_group": "P6/mmm", "share_of_atoms": 0.25, "formation_energy_eV_per_atom": -0.03, "structure_is_from": "OQMD"}], "energy_above_that_mixture_meV_per_atom": 106}, "structure": {"cell": {"a": 3.163, "c": 9.374}, "sites": [["Hf", "2g", 0, 0, 0.3344], ["Zr", "1a", 0, 0, 0], ["Fe", "1d", 0.5, 0.5, 0.5], ["Fe", "2h", 0.5, 0.5, 0.1687]], "relaxed_in": "r²SCAN", "before_relaxation": {"source": "a calculated one from the Alexandria database", "space_group": "P4/mmm", "cell": {"a": 3.145, "c": 9.456}, "sites": [["Hf", "2g", 0, 0, 0.3343], ["Zr", "1a", 0, 0, 0], ["Fe", "1d", 0.5, 0.5, 0.5], ["Fe", "2h", 0.5, 0.5, 0.1695]]}}, "notes_on_the_results": {"notes": ["The relaxed crystal is itself among the listed phases, one from Alexandria."]}, "run_times": {"relaxation_and_ground_state": ["The learned potential PET-OMat, first guess at the structure, which DFT may not use (6 atoms): 13 s on 4 vCPUs (AMD EPYC).", "r²SCAN single point, 5 runs (spin-polarised): from 40 s (6 atoms, 400 k-points, light settings) to 2.5 min (6 atoms, 100 k-points) on 4 vCPUs (AMD EPYC), summing to 7.3 min.", "r²SCAN relaxation, 7 runs (spin-polarised): from 13 s (6 atoms, 392 k-points, 6 steps) to 62 s (12 atoms, 512 k-points, 5 steps) on 16 vCPUs (AMD EPYC), summing to 3.0 min.", "r²SCAN single point, 19 runs: from 11 s (6 atoms, 486 k-points, light settings) to 77 s (12 atoms, 324 k-points, spin-polarised, light settings) on 4 vCPUs (AMD EPYC), summing to 10 min.", "r²SCAN single point, 5 runs (12 atoms, spin-polarised): from 17 s (300 k-points, light settings) to 48 s (512 k-points) on 16 vCPUs (AMD EPYC), summing to 2.9 min.", "r²SCAN single point with band energies (12 atoms, 512 k-points, bands at 151 k-points, spin-polarised): 59 s on 16 vCPUs (AMD EPYC).", "r²SCAN single point with density of states (12 atoms, 98 k-points, 784-point k-mesh for the density of states, spin-polarised): 17 s on 16 vCPUs (AMD EPYC).", "r²SCAN+SOC single point with density of states (12 atoms, 98 k-points, 784-point k-mesh for the density of states): 63 s on 16 vCPUs (AMD EPYC).", "Together these used 3.4 vCPU-hours."]}}